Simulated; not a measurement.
{"series": "Responses to fields and strains: AlN with n Ga on cation sites, in a cell of 48 formula units, stress-free", "what_changes": "the number n", "about": "These values are gathered from the members' own records, and the series may have further members that aren't given here. A pair of members is compared in the methods that have both. The methods disagree on it if two put it in opposite orders, each by more than any stated margin, and it's otherwise too close to tell if one is within that margin. Signs are counted likewise. A percentage is null where the mean size is within the margin. Agreement between methods doesn't show that they're right.", "quantities": [{"quantity": "the wurtzite phase's static permittivity along c", "methods_and_checks": ["DFT, for one domain at 0 K, from structures that the learned potential PET-MAD proposed. Each functional has its own relaxations. Against measurements, the static permittivity of stress-free cells in r²SCAN+rVV10 had errors of −35 to +15% (9 values) in AlN and its alloys."], "members": [{"member": "n = 0 (Al48N48)", "r²SCAN+rVV10": 9.15, "r²SCAN": 9.17, "PBEsol": 9.79, "LDA": 9.53, "HSE06": 9.15}, {"member": "n = 4 (Al44Ga4N48)", "r²SCAN+rVV10": 9.23, "r²SCAN": 9.26, "PBEsol": 9.87, "LDA": 9.59, "HSE06": 9.21}, {"member": "n = 8 (Al40Ga8N48)", "r²SCAN+rVV10": 9.31, "r²SCAN": 9.35, "PBEsol": 9.95, "LDA": 9.66, "HSE06": 9.28}, {"member": "n = 16 (Al32Ga16N48)", "r²SCAN+rVV10": 9.51, "r²SCAN": 9.55, "PBEsol": 10.13, "LDA": 9.81, "HSE06": 9.44}, {"member": "n = 24 (Al24Ga24N48)", "r²SCAN+rVV10": 9.72, "r²SCAN": 9.78, "PBEsol": 10.34, "LDA": 9.99, "HSE06": 9.62}, {"member": "n = 32 (Ga32Al16N48)", "r²SCAN+rVV10": 9.96, "r²SCAN": 10.03, "PBEsol": 10.58, "LDA": 10.19, "HSE06": 9.81}, {"member": "n = 40 (Ga40Al8N48)", "r²SCAN+rVV10": 10.23, "r²SCAN": 10.31, "PBEsol": 10.86, "LDA": 10.42, "HSE06": 10.04}], "agreement": {"margin": 0.05, "all methods": {"on_each_member's_sign": {"agree": 7, "disagree": 0}, "on_each_pair's_order": {"agree": 21, "disagree": 0}}, "r²SCAN against r²SCAN+rVV10": {"on_each_member's_sign": {"agree": 7, "disagree": 0}, "on_each_pair's_order": {"agree": 21, "disagree": 0}, "mean_difference": 0.0486, "mean_absolute_difference_as_percent_of_the_mean_size": 0.5, "mean_absolute_difference_in_changes_between_members_as_percent_of_their_mean_size": 5.5}, "PBEsol against r²SCAN+rVV10": {"on_each_member's_sign": {"agree": 7, "disagree": 0}, "on_each_pair's_order": {"agree": 21, "disagree": 0}, "mean_difference": 0.63, "mean_absolute_difference_as_percent_of_the_mean_size": 6.6, "mean_absolute_difference_in_changes_between_members_as_percent_of_their_mean_size": 2.3}, "LDA against r²SCAN+rVV10": {"on_each_member's_sign": {"agree": 7, "disagree": 0}, "on_each_pair's_order": {"agree": 21, "disagree": 0}, "mean_difference": 0.297, "mean_absolute_difference_as_percent_of_the_mean_size": 3.1, "mean_absolute_difference_in_changes_between_members_as_percent_of_their_mean_size": 17.8}, "HSE06 against r²SCAN+rVV10": {"on_each_member's_sign": {"agree": 7, "disagree": 0}, "on_each_pair's_order": {"agree": 21, "disagree": 0}, "mean_difference": -0.08, "mean_absolute_difference_as_percent_of_the_mean_size": 0.8, "mean_absolute_difference_in_changes_between_members_as_percent_of_their_mean_size": 17.6}}}, {"quantity": "the wurtzite phase's e33, in C/m²", "methods_and_checks": ["DFT, for one domain at 0 K, from structures that the learned potential PET-MAD proposed. Each functional has its own relaxations. Against measurements, the constants e of stress-free cells in r²SCAN+rVV10 had errors of −13 to +24% (14 values) in AlN and its alloys."], "members": [{"member": "n = 0 (Al48N48)", "r²SCAN+rVV10": 1.51, "r²SCAN": 1.46, "PBEsol": 1.59, "LDA": 1.64, "HSE06": 1.53}, {"member": "n = 4 (Al44Ga4N48)", "r²SCAN+rVV10": 1.42, "r²SCAN": 1.37, "PBEsol": 1.49, "LDA": 1.54, "HSE06": 1.44}, {"member": "n = 8 (Al40Ga8N48)", "r²SCAN+rVV10": 1.34, "r²SCAN": 1.29, "PBEsol": 1.39, "LDA": 1.45, "HSE06": 1.36}, {"member": "n = 16 (Al32Ga16N48)", "r²SCAN+rVV10": 1.2, "r²SCAN": 1.15, "PBEsol": 1.23, "LDA": 1.29, "HSE06": 1.21}, {"member": "n = 24 (Al24Ga24N48)", "r²SCAN+rVV10": 1.08, "r²SCAN": 1.03, "PBEsol": 1.09, "LDA": 1.15, "HSE06": 1.08}, {"member": "n = 32 (Ga32Al16N48)", "r²SCAN+rVV10": 0.97, "r²SCAN": 0.91, "PBEsol": 0.96, "LDA": 1.02, "HSE06": 0.97}, {"member": "n = 40 (Ga40Al8N48)", "r²SCAN+rVV10": 0.87, "r²SCAN": 0.81, "PBEsol": 0.84, "LDA": 0.91, "HSE06": 0.87}], "agreement": {"margin": 0.015, "all methods": {"on_each_member's_sign": {"agree": 7, "disagree": 0}, "on_each_pair's_order": {"agree": 21, "disagree": 0}}, "r²SCAN against r²SCAN+rVV10": {"on_each_member's_sign": {"agree": 7, "disagree": 0}, "on_each_pair's_order": {"agree": 21, "disagree": 0}, "mean_difference": -0.0529, "mean_absolute_difference_as_percent_of_the_mean_size": 4.4, "mean_absolute_difference_in_changes_between_members_as_percent_of_their_mean_size": 1.6}, "PBEsol against r²SCAN+rVV10": {"on_each_member's_sign": {"agree": 7, "disagree": 0}, "on_each_pair's_order": {"agree": 21, "disagree": 0}, "mean_difference": 0.0286, "mean_absolute_difference_as_percent_of_the_mean_size": 3.3, "mean_absolute_difference_in_changes_between_members_as_percent_of_their_mean_size": 17.2}, "LDA against r²SCAN+rVV10": {"on_each_member's_sign": {"agree": 7, "disagree": 0}, "on_each_pair's_order": {"agree": 21, "disagree": 0}, "mean_difference": 0.0871, "mean_absolute_difference_as_percent_of_the_mean_size": 7.3, "mean_absolute_difference_in_changes_between_members_as_percent_of_their_mean_size": 14.6}, "HSE06 against r²SCAN+rVV10": {"on_each_member's_sign": {"agree": 7, "disagree": 0}, "on_each_pair's_order": {"agree": 21, "disagree": 0}, "mean_difference": 0.01, "mean_absolute_difference_as_percent_of_the_mean_size": 0.8, "mean_absolute_difference_in_changes_between_members_as_percent_of_their_mean_size": 3.9}}}, {"quantity": "the wurtzite phase's d33 with its plane clamped, in pm/V", "methods_and_checks": ["DFT, for one domain at 0 K, from structures that the learned potential PET-MAD proposed. Each functional has its own relaxations. Against measurements, the constants d of stress-free cells in r²SCAN+rVV10 had errors of −22 to +28% (9 values) in AlN and its alloys."], "members": [{"member": "n = 0 (Al48N48)", "r²SCAN+rVV10": 3.92, "r²SCAN": 3.81, "PBEsol": 4.48, "LDA": 4.43, "HSE06": 4.02}, {"member": "n = 4 (Al44Ga4N48)", "r²SCAN+rVV10": 3.64, "r²SCAN": 3.53, "PBEsol": 4.13, "LDA": 4.09, "HSE06": 3.73}, {"member": "n = 8 (Al40Ga8N48)", "r²SCAN+rVV10": 3.39, "r²SCAN": 3.29, "PBEsol": 3.81, "LDA": 3.77, "HSE06": 3.47}, {"member": "n = 16 (Al32Ga16N48)", "r²SCAN+rVV10": 2.99, "r²SCAN": 2.88, "PBEsol": 3.3, "LDA": 3.27, "HSE06": 3.05}, {"member": "n = 24 (Al24Ga24N48)", "r²SCAN+rVV10": 2.67, "r²SCAN": 2.56, "PBEsol": 2.88, "LDA": 2.87, "HSE06": 2.71}, {"member": "n = 32 (Ga32Al16N48)", "r²SCAN+rVV10": 2.38, "r²SCAN": 2.26, "PBEsol": 2.52, "LDA": 2.51, "HSE06": 2.41}, {"member": "n = 40 (Ga40Al8N48)", "r²SCAN+rVV10": 2.15, "r²SCAN": 2.02, "PBEsol": 2.21, "LDA": 2.22, "HSE06": 2.15}], "agreement": {"margin": 0.05, "all methods": {"on_each_member's_sign": {"agree": 7, "disagree": 0}, "on_each_pair's_order": {"agree": 21, "disagree": 0}}, "r²SCAN against r²SCAN+rVV10": {"on_each_member's_sign": {"agree": 7, "disagree": 0}, "on_each_pair's_order": {"agree": 21, "disagree": 0}, "mean_difference": -0.113, "mean_absolute_difference_as_percent_of_the_mean_size": 3.7, "mean_absolute_difference_in_changes_between_members_as_percent_of_their_mean_size": 1.3}, "PBEsol against r²SCAN+rVV10": {"on_each_member's_sign": {"agree": 7, "disagree": 0}, "on_each_pair's_order": {"agree": 21, "disagree": 0}, "mean_difference": 0.313, "mean_absolute_difference_as_percent_of_the_mean_size": 10.4, "mean_absolute_difference_in_changes_between_members_as_percent_of_their_mean_size": 28.2}, "LDA against r²SCAN+rVV10": {"on_each_member's_sign": {"agree": 7, "disagree": 0}, "on_each_pair's_order": {"agree": 21, "disagree": 0}, "mean_difference": 0.289, "mean_absolute_difference_as_percent_of_the_mean_size": 9.6, "mean_absolute_difference_in_changes_between_members_as_percent_of_their_mean_size": 25.0}, "HSE06 against r²SCAN+rVV10": {"on_each_member's_sign": {"agree": 7, "disagree": 0}, "on_each_pair's_order": {"agree": 21, "disagree": 0}, "mean_difference": 0.0571, "mean_absolute_difference_as_percent_of_the_mean_size": 1.9, "mean_absolute_difference_in_changes_between_members_as_percent_of_their_mean_size": 5.4}}}, {"quantity": "the wurtzite phase's thickness coupling kt², in %", "methods_and_checks": ["DFT, for one domain at 0 K, from structures that the learned potential PET-MAD proposed. Each functional has its own relaxations. Against measurements, the coupling of stress-free cells in r²SCAN+rVV10 had errors of −4 to +94% (7 values) in AlN and its alloys."], "members": [{"member": "n = 0 (Al48N48)", "r²SCAN+rVV10": 6.8, "r²SCAN": 6.4, "PBEsol": 7.6, "LDA": 7.9, "HSE06": 7.1}, {"member": "n = 4 (Al44Ga4N48)", "r²SCAN+rVV10": 6.0, "r²SCAN": 5.6, "PBEsol": 6.6, "LDA": 6.9, "HSE06": 6.2}, {"member": "n = 8 (Al40Ga8N48)", "r²SCAN+rVV10": 5.2, "r²SCAN": 4.9, "PBEsol": 5.7, "LDA": 6.0, "HSE06": 5.4}, {"member": "n = 16 (Al32Ga16N48)", "r²SCAN+rVV10": 4.1, "r²SCAN": 3.8, "PBEsol": 4.3, "LDA": 4.6, "HSE06": 4.2}, {"member": "n = 24 (Al24Ga24N48)", "r²SCAN+rVV10": 3.2, "r²SCAN": 2.9, "PBEsol": 3.3, "LDA": 3.6, "HSE06": 3.3}, {"member": "n = 32 (Ga32Al16N48)", "r²SCAN+rVV10": 2.5, "r²SCAN": 2.3, "PBEsol": 2.5, "LDA": 2.8, "HSE06": 2.6}, {"member": "n = 40 (Ga40Al8N48)", "r²SCAN+rVV10": 2.0, "r²SCAN": 1.8, "PBEsol": 1.9, "LDA": 2.1, "HSE06": 2.1}], "agreement": {"margin": 0.15, "all methods": {"on_each_member's_sign": {"agree": 7, "disagree": 0}, "on_each_pair's_order": {"agree": 21, "disagree": 0}}, "r²SCAN against r²SCAN+rVV10": {"on_each_member's_sign": {"agree": 7, "disagree": 0}, "on_each_pair's_order": {"agree": 21, "disagree": 0}, "mean_difference": -0.3, "mean_absolute_difference_as_percent_of_the_mean_size": 7.0, "mean_absolute_difference_in_changes_between_members_as_percent_of_their_mean_size": 4.3}, "PBEsol against r²SCAN+rVV10": {"on_each_member's_sign": {"agree": 7, "disagree": 0}, "on_each_pair's_order": {"agree": 21, "disagree": 0}, "mean_difference": 0.3, "mean_absolute_difference_as_percent_of_the_mean_size": 7.7, "mean_absolute_difference_in_changes_between_members_as_percent_of_their_mean_size": 18.4}, "LDA against r²SCAN+rVV10": {"on_each_member's_sign": {"agree": 7, "disagree": 0}, "on_each_pair's_order": {"agree": 21, "disagree": 0}, "mean_difference": 0.586, "mean_absolute_difference_as_percent_of_the_mean_size": 13.8, "mean_absolute_difference_in_changes_between_members_as_percent_of_their_mean_size": 19.7}, "HSE06 against r²SCAN+rVV10": {"on_each_member's_sign": {"agree": 7, "disagree": 0}, "on_each_pair's_order": {"agree": 21, "disagree": 0}, "mean_difference": 0.157, "mean_absolute_difference_as_percent_of_the_mean_size": 3.7, "mean_absolute_difference_in_changes_between_members_as_percent_of_their_mean_size": 3.8}}}, {"quantity": "the wurtzite phase's C33, in GPa", "methods_and_checks": ["DFT, for one domain at 0 K, from structures that the learned potential PET-MAD proposed. Each functional has its own relaxations. Against measurements, the stiffness of stress-free cells in r²SCAN+rVV10 had errors of −16 to +14% (19 values) in AlN and its alloys."], "members": [{"member": "n = 0 (Al48N48)", "r²SCAN+rVV10": 384.0, "r²SCAN": 384.0, "PBEsol": 354.0, "LDA": 371.0, "HSE06": 381.0}, {"member": "n = 4 (Al44Ga4N48)", "r²SCAN+rVV10": 390.0, "r²SCAN": 389.0, "PBEsol": 360.0, "LDA": 378.0, "HSE06": 386.0}, {"member": "n = 8 (Al40Ga8N48)", "r²SCAN+rVV10": 394.0, "r²SCAN": 393.0, "PBEsol": 365.0, "LDA": 384.0, "HSE06": 391.0}, {"member": "n = 16 (Al32Ga16N48)", "r²SCAN+rVV10": 400.0, "r²SCAN": 398.0, "PBEsol": 373.0, "LDA": 394.0, "HSE06": 397.0}, {"member": "n = 24 (Al24Ga24N48)", "r²SCAN+rVV10": 404.0, "r²SCAN": 401.0, "PBEsol": 378.0, "LDA": 400.0, "HSE06": 401.0}, {"member": "n = 32 (Ga32Al16N48)", "r²SCAN+rVV10": 405.0, "r²SCAN": 402.0, "PBEsol": 381.0, "LDA": 405.0, "HSE06": 403.0}, {"member": "n = 40 (Ga40Al8N48)", "r²SCAN+rVV10": 405.0, "r²SCAN": 401.0, "PBEsol": 382.0, "LDA": 408.0, "HSE06": 403.0}], "agreement": {"margin": 1.5, "all methods": {"on_each_member's_sign": {"agree": 7, "disagree": 0}, "on_each_pair's_order": {"agree": 18, "disagree": 0, "too_close_to_tell": 3}}, "r²SCAN against r²SCAN+rVV10": {"on_each_member's_sign": {"agree": 7, "disagree": 0}, "on_each_pair's_order": {"agree": 18, "disagree": 0, "too_close_to_tell": 3}, "mean_difference": -2.0, "mean_absolute_difference_as_percent_of_the_mean_size": 0.5, "mean_absolute_difference_in_changes_between_members_as_percent_of_their_mean_size": 17.5}, "PBEsol against r²SCAN+rVV10": {"on_each_member's_sign": {"agree": 7, "disagree": 0}, "on_each_pair's_order": {"agree": 18, "disagree": 0, "too_close_to_tell": 3}, "mean_difference": -27.0, "mean_absolute_difference_as_percent_of_the_mean_size": 6.8, "mean_absolute_difference_in_changes_between_members_as_percent_of_their_mean_size": 35.0}, "LDA against r²SCAN+rVV10": {"on_each_member's_sign": {"agree": 7, "disagree": 0}, "on_each_pair's_order": {"agree": 18, "disagree": 0, "too_close_to_tell": 3}, "mean_difference": -6.0, "mean_absolute_difference_as_percent_of_the_mean_size": 1.7, "mean_absolute_difference_in_changes_between_members_as_percent_of_their_mean_size": 75.7}, "HSE06 against r²SCAN+rVV10": {"on_each_member's_sign": {"agree": 7, "disagree": 0}, "on_each_pair's_order": {"agree": 18, "disagree": 0, "too_close_to_tell": 3}, "mean_difference": -2.86, "mean_absolute_difference_as_percent_of_the_mean_size": 0.7, "mean_absolute_difference_in_changes_between_members_as_percent_of_their_mean_size": 7.8}}}]}